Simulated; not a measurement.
{"series": "RhCl(PF3)2* → RhCl(PF3)* + PF3* on Rh(211)", "what_changes": "the layer that covers the face", "about": "These values are gathered from the members' own records, and the series may have further members that aren't given here. A pair of members is compared in the methods that have both. The methods disagree on it if two put it in opposite orders, each by more than any stated margin, and it's otherwise too close to tell if one is within that margin. Signs are counted likewise. A percentage is null where the mean size is within the margin. Agreement between methods doesn't show that they're right.", "quantities": [{"quantity": "the top above the free molecule, in eV", "methods_and_checks": ["Plane-wave PAW DFT. rev-vdW-DF2 made the structures and vibrations, from starts that learned potentials proposed, and r²SCAN+rVV10, optB88-vdW and RPBE are single points on those structures. optB88-vdW is close kin to rev-vdW-DF2, so their agreement shows little. RPBE has no dispersion, so it binds large fragments too weakly, to the slab and to each other. A star marks what is adsorbed. Energies are electronic, with no zero-point energy unless they say so. PET-MAD ran with D3 dispersion. A covered cell keeps its whole layer, and no barrier to getting through that is counted. Against 15 barriers of small molecules on Ru, Rh, Ir and NiAl, derived from measurements (three are those of functionals that match molecular beams, one of them RPBE), the mean absolute error was 0.41 eV (46% of the mean size) in rev-vdW-DF2, 0.50 (55%) in r²SCAN+rVV10, 0.35 (39%) in optB88-vdW and 0.16 (18%) in RPBE. On average rev-vdW-DF2 put the 7 from the gas 0.56 eV (77%) too low, the 5 splittings on the surface 0.29 eV (31%) too low and the 3 recombinations 0.28 eV (22%) too high. In rev-vdW-DF2, 29 differences between them of over 0.2 eV (0.87 on average) were 58% off, and 86% had the right sign. So rev-vdW-DF2 missed our pass mark (0.2 eV and 25%, with differences under 50% off and 85% right in sign). RPBE met it. Trends between faces are barely tested. No measured case had a halogen, a precursor or a large ligand, or was on Mo or a silicide. That check is of clean faces. Among spectators only two values were checked, water's binding among O on Ru and CO's barrier to burning among O on Rh (with 0.44 of a layer, against the measured 0.5), and the mean absolute error was 0.18 eV (20% of the mean size) in rev-vdW-DF2, 0.33 (37%) in r²SCAN+rVV10, 0.18 (21%) in optB88-vdW and 0.27 (30%) in RPBE. These are too few for a pass."], "members": [{"member": "Si*, 8 in the cell, or 4.5 a nm²", "note": "On the lowest proposed path DFT found no saddle, and its start relaxed straight to the products. Its own record lists doubts.", "rev-vdW-DF2": -4.19, "r²SCAN+rVV10": -4.88, "optB88-vdW": -4.16}, {"member": "Al*, 10 in the cell, or 5.6 a nm²", "note": "Its own record lists doubts.", "rev-vdW-DF2": -3.5, "r²SCAN+rVV10": -3.8, "optB88-vdW": -3.54, "RPBE": -1.66}, {"member": "Cl*, 10 in the cell, or 5.6 a nm²", "note": "The Rh–P distance is already 3.03 Å in the minimum before this saddle, as such a bond is stretched in the reactant too. Its own record lists doubts.", "rev-vdW-DF2": -2.88, "r²SCAN+rVV10": -3.45, "optB88-vdW": -2.92, "RPBE": -0.23}, {"member": "CO*, 13 in the cell, or 7.3 a nm²", "note": "Its own record lists doubts.", "rev-vdW-DF2": -3.05, "r²SCAN+rVV10": -3.7, "optB88-vdW": -3.13, "RPBE": -0.02}, {"member": "CH3*, 14 in the cell, or 7.9 a nm²", "note": "On the lowest proposed path DFT couldn't converge this step's saddle, so the barrier is only an estimate, which may be too high or too low. Its own record lists doubts. ", "r²SCAN+rVV10": -1.49, "optB88-vdW": -0.68, "RPBE": 2.74}, {"member": "NH*, 14 in the cell, or 7.9 a nm²", "note": "Its own record lists doubts.", "r²SCAN+rVV10": -3.02, "optB88-vdW": -2.56, "RPBE": -0.06}, {"member": "O*, 14 in the cell, or 7.9 a nm²", "note": "Its own record lists doubts. ", "r²SCAN+rVV10": -2.95, "optB88-vdW": -2.26, "RPBE": 0.27}, {"member": "B*, 20 in the cell, or 11.2 a nm²", "note": "The Rh–P distance is already 3.05 Å in the minimum before this saddle, as such a bond is stretched in the reactant too. Its own record lists doubts.", "rev-vdW-DF2": -4.01, "r²SCAN+rVV10": -4.48, "optB88-vdW": -3.93, "RPBE": -2.08}, {"member": "H*, 20 in the cell, or 11.2 a nm²", "note": "The Rh–P distance is already 3.20 Å in the minimum before this saddle, which is past what counts as a bond. ", "rev-vdW-DF2": -3.32, "r²SCAN+rVV10": -3.94, "optB88-vdW": -3.21, "RPBE": -1.18}]}]}